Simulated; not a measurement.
{"material": "ZrO2 with Mg on 3.12% of the cation sites and compensating vacancies on 1.56% of the O sites, as a (111) film at -1% biaxial strain", "series": ["Fluorite oxides with 1 Mg on cation sites and 1 anion vacancy, in a cell of 32 formula units, as a (111) film at -1% strain: the host changes", "ZrO2 with 1 X on cation sites and 1 anion vacancy, in a cell of 32 formula units, as a (111) film at -1% strain: the element X changes", "ZrO2 with 1 Mg on cation sites and 1 anion vacancy, in a cell of 32 formula units, as a (111) film: the strain changes"], "method": "Plane-wave PAW DFT in our DFT code, with static nuclei, in a neutral periodic cell of 32 formula units, Zr31MgO63. Structures were searched with the learned potential PET-MAD, which also proposed the steps, and relaxed on r²SCAN+rVV10's forces at the k-point (¼, ¼, ¼). Values in r²SCAN, PBEsol and LDA are each relaxed again in that functional, on its own lattice, and HSE06's are single points on the r²SCAN+rVV10 structures. Energies, gaps and charges are taken on four k-points that include Γ, after a search for lower electronic states, which also tries spin in the main method, and in the others if the gap is narrow. A gap is between the last filled and the first empty level there, a defect's included. The smooth cutoff is centred at 570 eV, or 510 eV in HSE06. The film is a bulk cell with no surfaces, whose plane is held at this strain from the same composition's stress-free polar phase (positive is tensile). It can stretch and shear out of that plane. The polar phase's long axis is a, its polar and spacer layers alternate along b, and its polar axis is c. Space groups are those of the pure oxides. The starting state was tested for a plateau by relaxing its atoms further, towards 0.001 eV/Å, and then its cell if they moved, and any fall of over 0.5 meV per formula unit was kept. The reversed states and any minimum on a route weren't tested so. The cations are in one fixed quasi-random arrangement. Coordinations are Hoppe's effective ones, with their weighted bond lengths. The dopants' and vacancies' sites aren't searched again in the reversed state, so it can differ in energy. Uniform reversal is a climbing elastic band on which the rows of anions along c are held in step, as is the ions' net shift along a and b. The atoms are otherwise free. A barrier is its top over the starting state. That top wasn't tested for a second unstable direction, so a lower way may lie beside it. The polarisation is half the charge that a reversal moves along c, by Berry phases. Those phases, and the images' and the reversed state's energies, are at (¼, ¼, ¼). The steepest slope is the field along c at which the band's own path would run downhill throughout. Nothing is relaxed in a field, so it only estimates the intrinsic coercive field. Real films switch by nuclei and moving walls, at lower fields. The free path holds no atoms, and its barrier depends on the cell's size. It was searched with PET-MAD, on which its way between the saddles rests. The other methods have only the saddle that is highest in the main one.", "known_errors": ["The checks against measurements give mean differences, for r²SCAN+rVV10 unless another method is named. Our marks were set beforehand. A value's is in brackets, and changes between compositions or stresses have to be within 50% of their size, with 80% going the right way.", "The polarisation by the tetragonal route, against spontaneous ones inferred from Y-doped HfO2 films: 12% off on 3 values (mark 20%). This met our marks.", "That polarisation, against √3 times the remanent one of (111) HfO2 films with Ce, Y or Zr: 2.1 times as large on 5 values (mark 20%); the changes are 46% off; 2 of 2 go the right way. This missed our marks. A remanent value counts only the part of a film that is polar and switches.", "The steepest slope of a uniform reversal's energy against its polarisation, on the route where it's least, against the coercive fields along c of (111) HfO2 films with Ce, Y or Zr: 7.7 times as large on 5 values (mark 50%). This missed our marks. Films switch by nuclei and moving walls.", "Barriers have no measured values. Other dopants weren't checked, nor the effects of vacancies or strain.", "VASP's r²SCAN+rVV10 differs by 4% on 22 barriers (of 74 meV per formula unit on average).", "In undoped crystals, on 24 barriers (of 106 meV per formula unit on average), the differences from the RPA are 5% for r²SCAN+rVV10, 7% for r²SCAN, 5% for PBEsol, 9% for LDA and 12% for HSE06.", "The free path is searched twice, the second time harder, and the lower sound one is kept. ", "Our DFT code warns that the Berry phases' mesh is coarse, but 2×2×4 k-points changed 15 polarisations by 0.3% at most.", "Another quasi-random arrangement of the dopants changed 48 uniform barriers by 11% on average, and 37 meV per formula unit at most."], "starting_state": {"r²SCAN+rVV10": {"a_b_c_A": [5.24, 5.047, 5.075], "angles_deg": [89.2, 89.3, 89.2], "volume_per_cation_site_A3": 33.55, "by_element": {"Mg": {"coordination": 5.5, "bond_A": 2.097, "bader_charge_e": 1.77}, "Zr": {"coordination": 6.7, "bond_A": 2.137, "bader_charge_e": 2.69}, "O": {"coordination": 3.4, "bond_A": 2.135, "bader_charge_e": -1.35}}, "mean_anion_shifts_from_fluorite_A": {"tetragonal_along_a": 0.344, "polar_along_c": 0.28, "antipolar_along_c": 0.276}, "mean_stress_in_the_plane_GPa": -3.4}, "gap_eV": {"r²SCAN+rVV10": 4.01, "HSE06": 5.15}}, "uniform_reversal": {"by the tetragonal structure": {"motion": "The threefold oxygens go back through their fluorite sites, and the same layers end polar.", "barrier_meV_per_formula_unit": {"r²SCAN+rVV10": 31.2, "r²SCAN": 30.8, "PBEsol": 30.2, "HSE06": 30.1}, "polarisation_uC_per_cm2": {"r²SCAN+rVV10": 51.0, "r²SCAN": 49.2, "PBEsol": 51.6, "LDA": 53.2}, "steepest_slope_as_a_field_there_and_back_MV_per_cm": {"r²SCAN+rVV10": [8.8, 6.8], "r²SCAN": [8.7, 6.5], "PBEsol": [8.6, 6.8], "LDA": [8.4, 8.1]}, "reversed_state's_energy_meV_per_formula_unit": {"r²SCAN+rVV10": 9.1, "r²SCAN": 9.1, "PBEsol": 8.4, "LDA": 8.5}, "r²SCAN+rVV10": {"tetragonal_minimum": "yes", "polarisation_normal_to_the_film_uC_per_cm2": 30.1, "anions'_mean_travel_against_the_cations_A": 0.55, "effective_charge_of_an_anion_over_that_travel_e": -1.97, "images": {"charge_switched_uC_per_cm2": [0.0, 7.0, 13.9, 20.5, 26.1, 38.8, 50.2, 62.0, 70.9, 77.3, 87.6, 95.2, 102.0], "energy_meV_per_formula_unit": [0.0, 6.1, 18.5, 27.9, 30.4, 20.9, 13.0, 19.8, 28.5, 31.2, 24.8, 14.1, 9.1], "largest_force_left_eV_per_A": 0.03}}, "top": {"r²SCAN+rVV10": {"a_b_c_A": [5.222, 5.063, 5.09], "angles_deg": [88.9, 89.3, 89.3], "volume_per_cation_site_A3": 33.62, "by_element": {"Mg": {"coordination": 5.5, "bond_A": 2.099, "bader_charge_e": 1.77}, "Zr": {"coordination": 6.4, "bond_A": 2.133, "bader_charge_e": 2.69}, "O": {"coordination": 3.3, "bond_A": 2.133, "bader_charge_e": -1.35}}, "mean_anion_shifts_from_fluorite_A": {"tetragonal_along_a": 0.291, "polar_along_c": -0.13, "antipolar_along_c": -0.11}, "mean_stress_in_the_plane_GPa": -2.8}, "gap_eV": {"r²SCAN+rVV10": 4.24, "HSE06": 5.36}}}, "with the layers changing roles": {"motion": "The spacer layers turn polar as the polar ones turn into spacers. Halfway is the Pbcn structure, or the tetragonal one where the antipolar shift vanishes.", "barrier_meV_per_formula_unit": {"r²SCAN+rVV10": 42.9, "r²SCAN": 40.3, "PBEsol": 41.8, "HSE06": 39.3}, "polarisation_uC_per_cm2": {"r²SCAN+rVV10": 52.1, "r²SCAN": 49.4, "PBEsol": 51.9, "LDA": 53.7}, "steepest_slope_as_a_field_there_and_back_MV_per_cm": {"r²SCAN+rVV10": [8.7, 6.1], "r²SCAN": [8.4, 5.5], "PBEsol": [8.5, 5.9], "LDA": [9.5, 7.6]}, "reversed_state's_energy_meV_per_formula_unit": {"r²SCAN+rVV10": 22.9, "r²SCAN": 22.5, "PBEsol": 23.4, "LDA": 25.3}, "antipolar_shift_near_halfway_A": {"r²SCAN+rVV10": 0.0, "r²SCAN": 0.0, "PBEsol": 0.0, "LDA": 0.0}, "r²SCAN+rVV10": {"polarisation_normal_to_the_film_uC_per_cm2": 30.7, "anions'_mean_travel_against_the_cations_A": 0.562, "effective_charge_of_an_anion_over_that_travel_e": -1.97, "images": {"charge_switched_uC_per_cm2": [0.0, 8.8, 17.5, 26.6, 35.3, 42.8, 50.4, 57.8, 65.2, 73.1, 80.4, 93.2, 104.1], "energy_meV_per_formula_unit": [0.0, 8.5, 23.7, 31.3, 27.1, 19.8, 16.1, 19.8, 28.8, 39.1, 43.0, 31.7, 22.9], "largest_force_left_eV_per_A": 0.04}}, "top": {"r²SCAN+rVV10": {"a_b_c_A": [5.243, 5.063, 5.089], "angles_deg": [88.9, 89.1, 89.0], "volume_per_cation_site_A3": 33.75, "by_element": {"Mg": {"coordination": 5.0, "bond_A": 2.077, "bader_charge_e": 1.77}, "Zr": {"coordination": 6.3, "bond_A": 2.128, "bader_charge_e": 2.69}, "O": {"coordination": 3.2, "bond_A": 2.129, "bader_charge_e": -1.35}}, "mean_anion_shifts_from_fluorite_A": {"tetragonal_along_a": 0.308, "polar_along_c": -0.147, "antipolar_along_c": 0.129}, "mean_stress_in_the_plane_GPa": -3.0}, "gap_eV": {"r²SCAN+rVV10": 4.22, "HSE06": 5.35}}}, "across the cation planes": {"motion": "The threefold oxygens go on through a plane of cations, by the Pbcm structure. That moves charge the opposite way to the other two routes.", "barrier_meV_per_formula_unit": {"r²SCAN+rVV10": 120.3, "r²SCAN": 131.3, "PBEsol": 125.2, "LDA": 123.0, "HSE06": 150.2}, "polarisation_uC_per_cm2": {"r²SCAN+rVV10": 64.6, "r²SCAN": 65.9, "PBEsol": 64.5, "LDA": 64.7}, "steepest_slope_as_a_field_there_and_back_MV_per_cm": {"r²SCAN+rVV10": [13.4, 13.5], "r²SCAN": [14.2, 14.2], "PBEsol": [14.1, 14.0], "LDA": [14.3, 14.1]}, "reversed_state's_energy_meV_per_formula_unit": {"r²SCAN+rVV10": 0.1, "r²SCAN": 0.3, "PBEsol": 0.2, "LDA": 0.0}, "r²SCAN+rVV10": {"polarisation_normal_to_the_film_uC_per_cm2": 38.1, "anions'_mean_travel_against_the_cations_A": 0.689, "effective_charge_of_an_anion_over_that_travel_e": -1.99, "images": {"charge_switched_uC_per_cm2": [0.0, 8.0, 18.1, 31.5, 47.2, 64.4, 82.1, 98.0, 111.1, 121.2, 129.2], "energy_meV_per_formula_unit": [0.0, 7.0, 28.4, 64.3, 103.0, 120.2, 103.2, 65.3, 29.0, 7.0, 0.1], "largest_force_left_eV_per_A": 0.07}}, "top": {"r²SCAN+rVV10": {"a_b_c_A": [5.266, 5.005, 5.01], "angles_deg": [90.4, 89.7, 89.4], "volume_per_cation_site_A3": 33.01, "by_element": {"Mg": {"coordination": 5.0, "bond_A": 2.023, "bader_charge_e": 1.76}, "Zr": {"coordination": 6.1, "bond_A": 2.121, "bader_charge_e": 2.67}, "O": {"coordination": 3.1, "bond_A": 2.107, "bader_charge_e": -1.34}}, "mean_anion_shifts_from_fluorite_A": {"tetragonal_along_a": 0.355, "polar_along_c": 0.615, "antipolar_along_c": 0.615}, "mean_stress_in_the_plane_GPa": -1.6}, "gap_eV": {"r²SCAN+rVV10": 3.81, "HSE06": 4.91}}}}, "easiest_uniform_route": {"r²SCAN+rVV10": "by the tetragonal structure", "r²SCAN": "by the tetragonal structure", "PBEsol": "by the tetragonal structure", "HSE06": "by the tetragonal structure"}, "lowest_free_path_found": {"search": "PET-MAD relaxed 14 paths, towards 3 reversed states. The one that was kept, by its r²SCAN+rVV10 top, began as the route by the tetragonal structure, taken as a moving front. It has 2 high summits in PET-MAD, of which r²SCAN+rVV10 refined 2.", "barrier_meV_per_formula_unit": {"r²SCAN": 26.5, "PBEsol": 25.6, "LDA": 20.9}, "r²SCAN+rVV10": {"barrier_eV_per_cell": 0.84, "barrier_over_the_lowest_uniform_one": 0.84, "rows_of_oxygen_at_the_top": {"under a fifth of the way": 0, "on their way": 6, "over four fifths of the way": 2}}, "top": {"r²SCAN+rVV10": {"a_b_c_A": [5.214, 5.072, 5.093], "angles_deg": [88.7, 89.4, 89.2], "volume_per_cation_site_A3": 33.66, "by_element": {"Mg": {"coordination": 5.2, "bond_A": 2.085, "bader_charge_e": 1.77}, "Zr": {"coordination": 6.4, "bond_A": 2.136, "bader_charge_e": 2.69}, "O": {"coordination": 3.3, "bond_A": 2.136, "bader_charge_e": -1.35}}, "mean_anion_shifts_from_fluorite_A": {"tetragonal_along_a": 0.29, "polar_along_c": -0.128, "antipolar_along_c": -0.103}, "mean_stress_in_the_plane_GPa": -2.1}, "gap_eV": {"r²SCAN+rVV10": 4.3, "HSE06": 5.43}}}, "changes": {"from": "ZrO2 with Mg on 3.12% of the cation sites and compensating vacancies on 1.56% of the O sites, as a (111) film at 0% biaxial strain", "the barrier to uniform reversal by the tetragonal structure, in meV per formula unit": {"r²SCAN+rVV10": 0.0, "r²SCAN": -0.4, "PBEsol": -0.3, "LDA": -0.2, "HSE06": -0.5, "methods_agree_on_the_sign": "too close to tell"}, "the barrier to uniform reversal with the layers changing roles, in meV per formula unit": {"r²SCAN+rVV10": 0.2, "r²SCAN": -0.7, "PBEsol": -0.2, "LDA": 0.6, "HSE06": -1.3, "methods_agree_on_the_sign": "too close to tell"}, "the barrier to uniform reversal across the cation planes, in meV per formula unit": {"r²SCAN+rVV10": -7.4, "r²SCAN": -6.9, "PBEsol": -6.3, "LDA": -7.5, "HSE06": -6.5, "methods_agree_on_the_sign": "yes"}, "the barrier on the lowest free path found, in meV per formula unit": {"r²SCAN+rVV10": -2.3, "r²SCAN": -2.8, "PBEsol": -2.4, "LDA": -2.0, "HSE06": -3.0, "methods_agree_on_the_sign": "too close to tell", "note": "The two paths differ in kind, as only one has its rows in step at its top."}, "the polarisation that reverses by the tetragonal structure, in μC/cm²": {"r²SCAN+rVV10": 1.9, "r²SCAN": 2.0, "PBEsol": 1.7, "LDA": 1.7, "methods_agree_on_the_sign": "yes"}, "the polarisation that reverses across the cation planes, in μC/cm²": {"r²SCAN+rVV10": -1.0, "r²SCAN": -1.1, "PBEsol": -1.0, "LDA": -0.8, "methods_agree_on_the_sign": "yes"}}, "r²SCAN+rVV10_structure_at_the_top_by_the_tetragonal_structure": {"cell_A": [[10.442, 0.109, 0.093], [0.025, 10.125, 0.093], [0.025, 0.109, 10.178]], "fractional_positions": {"Mg": "0.9934 0.0182 0.0428", "Zr": "0.9898 0.0052 0.5300; 0.0042 0.2406 0.2758; 0.0112 0.2358 0.7857; 0.9891 0.5069 0.0288; 0.9946 0.4932 0.5160; 0.0073 0.7545 0.2699; 0.0212 0.7303 0.7598; 0.2552 0.0046 0.2742; 0.2604 0.0071 0.7850; 0.2399 0.2457 0.0287; 0.2384 0.2468 0.5302; 0.2510 0.5062 0.2770; 0.2654 0.5062 0.7827; 0.2361 0.7538 0.0275; 0.2487 0.7537 0.5232; 0.4938 0.0056 0.0270; 0.4895 0.0064 0.5260; 0.5025 0.2458 0.2745; 0.5066 0.2516 0.7759; 0.4888 0.5089 0.0315; 0.4886 0.4991 0.5195; 0.5048 0.7453 0.2803; 0.5135 0.7452 0.7754; 0.7577 0.0035 0.2726; 0.7464 0.0139 0.7686; 0.7453 0.2437 0.0253; 0.7435 0.2552 0.5222; 0.7555 0.5057 0.2795; 0.7642 0.5080 0.7785; 0.7402 0.7457 0.0354; 0.7514 0.7521 0.5279", "O": "0.1438 0.1258 0.1590; 0.1030 0.1169 0.4044; 0.1422 0.1101 0.6532; 0.1117 0.1111 0.9080; 0.0830 0.3643 0.1297; 0.1521 0.3668 0.3846; 0.0797 0.3507 0.6275; 0.1697 0.3527 0.8710; 0.1387 0.6193 0.1456; 0.1029 0.6195 0.3952; 0.1524 0.6156 0.6479; 0.1128 0.6069 0.8965; 0.0908 0.8669 0.1269; 0.1621 0.8602 0.3729; 0.0909 0.8546 0.6161; 0.1527 0.8550 0.8674; 0.3934 0.1359 0.1478; 0.3509 0.1332 0.3983; 0.3926 0.1373 0.6493; 0.3590 0.1394 0.8999; 0.3313 0.3958 0.1245; 0.4035 0.3882 0.3759; 0.3324 0.3920 0.6266; 0.4206 0.3996 0.8761; 0.3889 0.6397 0.1506; 0.3532 0.6313 0.3969; 0.4040 0.6356 0.6471; 0.3598 0.6424 0.8987; 0.3377 0.8954 0.1231; 0.4088 0.8867 0.3834; 0.3390 0.8922 0.6301; 0.4191 0.8954 0.8750; 0.6419 0.1131 0.1449; 0.6026 0.1179 0.3949; 0.6402 0.1261 0.6439; 0.6056 0.1190 0.8959; 0.5831 0.3562 0.1237; 0.6502 0.3668 0.3801; 0.5854 0.3677 0.6294; 0.6716 0.3565 0.8713; 0.6363 0.6143 0.1546; 0.6053 0.6213 0.4054; 0.6551 0.6293 0.6560; 0.6119 0.6169 0.9039; 0.5876 0.8599 0.1319; 0.6612 0.8626 0.3815; 0.5973 0.8749 0.6358; 0.6782 0.8640 0.8832; 0.8878 0.1430 0.1538; 0.8519 0.1277 0.4025; 0.8907 0.1354 0.6503; 0.8591 0.1138 0.8996; 0.8282 0.3991 0.1209; 0.9009 0.3815 0.3782; 0.8306 0.3955 0.6233; 0.9181 0.3911 0.8776; 0.8895 0.6355 0.1515; 0.8525 0.6301 0.4000; 0.9044 0.6252 0.6436; 0.8658 0.6538 0.8950; 0.8411 0.8906 0.1221; 0.9074 0.8847 0.3877; 0.8523 0.8794 0.6563"}}, "run_times": ["tighter r²SCAN+rVV10 relaxations of the phases in our DFT code, 6 runs (95 atoms): 39 to 134 s each on 8 vCPUs (AMD EPYC, Intel Xeon).", "one route's r²SCAN+rVV10 relaxations and elastic bands in our DFT code, with starts and steps from PET-MAD, 3 runs (95 atoms): 909 to 970 s each on 8 vCPUs (Intel Xeon).", "a search for paths with PET-MAD, and its r²SCAN+rVV10 saddles in our DFT code, 2 runs (95 atoms): 884 to 1,430 s each on 16 vCPUs (AMD EPYC, Intel Xeon).", "r²SCAN+rVV10 single points in our DFT code, with a search for lower electronic states and Bader charges (95 atoms): 2,865 s on 8 vCPUs (Intel Xeon).", "the phases, bands and saddle relaxed again in r²SCAN, in our DFT code, with steps from PET-MAD (95 atoms): 1,883 s on 8 vCPUs (Intel Xeon).", "tighter r²SCAN relaxations of the phases in our DFT code (95 atoms): 219 s on 8 vCPUs (Intel Xeon).", "r²SCAN single points in our DFT code, with a search for lower electronic states (95 atoms): 770 s on 8 vCPUs (Intel Xeon).", "the phases, bands and saddle relaxed again in PBEsol, in our DFT code, with steps from PET-MAD (95 atoms): 2,359 s on 8 vCPUs (Intel Xeon).", "tighter PBEsol relaxations of the phases in our DFT code (95 atoms): 234 s on 8 vCPUs (Intel Xeon).", "PBEsol single points in our DFT code, with a search for lower electronic states (95 atoms): 188 s on 8 vCPUs (Intel Xeon).", "the phases, bands and saddle relaxed again in LDA, in our DFT code, with steps from PET-MAD (95 atoms): 1,708 s on 8 vCPUs (Intel Xeon).", "tighter LDA relaxations of the phases in our DFT code (95 atoms): 137 s on 8 vCPUs (Intel Xeon).", "LDA single points in our DFT code, with a search for lower electronic states (95 atoms): 233 s on 8 vCPUs (Intel Xeon).", "HSE06 single points in our DFT code, with a search for lower electronic states (95 atoms): 5,728 s on 16 vCPUs (Intel Xeon).", "r²SCAN+rVV10 single points in our DFT code, with a search for lower electronic states and Berry phases (95 atoms): 1,775 s on 8 vCPUs (Intel Xeon).", "r²SCAN single points in our DFT code, with a search for lower electronic states and Berry phases (95 atoms): 3,197 s on 8 vCPUs (Intel Xeon).", "PBEsol single points in our DFT code, with a search for lower electronic states and Berry phases (95 atoms): 449 s on 8 vCPUs (Intel Xeon).", "LDA single points in our DFT code, with a search for lower electronic states and Berry phases (95 atoms): 442 s on 8 vCPUs (Intel Xeon)."]}